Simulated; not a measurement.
{"formula": "KCoF3", "space_group": "Pm-3m", "property": "the electronic and static permittivities, Born charges and optical vibrations at Γ", "method": {"name": "the dielectric response, starting from the crystal as relaxed in r²SCAN+D3", "program": "our DFT code", "run_in": "PBEsol+U", "as_run": ["Perturbation theory here doesn't take r²SCAN+D3 with spin, so the crystal was relaxed again in PBEsol+U, with a U of 3.32 eV on Co. Its cell is then 1.5% larger, and its gap on the k-mesh is 3.26 eV."], "in_general": "Perturbation theory gives the electronic permittivity and Born charges, without dispersion corrections. Where it can't take the ground state's functional, the crystal is relaxed in another. Harmonic vibrations give the ions' part. Against measurements, r²SCAN's electronic permittivity was typically 5% off (HSE06's 2%), at worst 31% high or 66% low, and the top frequency 3%. Across 120 crystals, r²SCAN's static permittivity was typically 4% off below 20, and 21% above. Our DFT code gives the electrons' response and force constants. A repeat uses VASP. Our own scripts take slopes where VASP gives only forces or Berry phases, impose symmetry and sum rules, find the modes, and apply Gonze and Lee's formulas.", "caveats": ["In our tests on other crystals, without a U, PBEsol's electronic permittivity was typically 10% above measurement, and more at narrow gaps."]}, "notes": ["Our DFT code calculated the response to a field and the vibrations at Γ by perturbation theory in PBEsol+U, for the relaxed crystal, in its magnetic order and averaged over that order's domains."], "structure": {"cell": {"a": 4.038}, "sites": [["K", "1a", 0, 0, 0], ["Co", "1b", 0.5, 0.5, 0.5], ["F", "3c", 0, 0.5, 0.5]], "relaxed_in": "r²SCAN+D3", "starting_structure": "a measured one from the Crystallography Open Database"}, "values": {"electronic_permittivity": 2.56, "static_permittivity": 8.3, "refractive_index": 1.598, "birefringence": 0, "lowest_optical_vibration_at_Γ_in_cm⁻¹": 117, "highest_vibration_at_Γ_without_the_longitudinal_shift_in_cm⁻¹": 427, "highest_vibration_at_Γ_with_the_longitudinal_shift_in_cm⁻¹": 510}, "notes_on_the_results": {"notes": ["Perturbation theory here doesn't take r²SCAN+D3 with spin, so the crystal was relaxed again in PBEsol+U, with a U of 3.32 eV on Co. Its cell is then 1.5% larger, and its gap on the k-mesh is 3.26 eV. In our tests on other crystals, without a U, PBEsol's electronic permittivity was typically 10% above measurement, and more at narrow gaps.", "Electronic permittivity ε∞, with the ions held: 2.56. Well below the gap and above the vibrations, the mean gives a refractive index of 1.598.", "Born charges in e, as means over directions: K +1.21, Co +2.27, F −1.16 (principal values −1.85, −0.81 and −0.81).", "Static permittivity, with the ions free and the cell held: 8.32. Of the 5.76 that the ions add to the mean, 3.15 comes from the vibration at 117 cm⁻¹ (kinetic energy 75% K, 15% F and 11% Co), 1.75 from that at 209 cm⁻¹ (64% F and 36% Co) and 0.86 from that at 427 cm⁻¹ (85% F and 15% Co). The polar vibrations' mean frequency, weighted by what each adds and taken over inverse squares, is 145 cm⁻¹.", "Optical vibrations at Γ, without the longitudinal shift, in cm⁻¹: 117* (×3), 158 (×3), 209* (×3), 427* (×3). Those marked * are infrared-active. The lowest one's kinetic energy is 75% K, 15% F and 11% Co, and the highest one's 85% F and 15% Co. With the field that a long polar wave brings, the highest frequency in any direction is 510 cm⁻¹, and that vibration's kinetic energy is 76% F and 22% Co."]}, "run_times": {"this_calculation": ["Our DFT code, PBEsol+U single point, 4 runs (10 atoms, spin-polarised): from 2 s (50 k-points, light settings) to 4 s (4×4×4 k-mesh) on 4 vCPUs (AMD EPYC), summing to 12 s.", "Our DFT code, PBEsol+U search for the lowest filling of the orbitals, 2 runs (10 atoms, spin-polarised, light settings): 2 s (16 k-points) and 7 s (25 k-points) on 4 vCPUs (AMD EPYC).", "Our DFT code, PBEsol+U relaxation (10 atoms, 4×4×4 k-mesh, spin-polarised, 7 steps): 24 s on 4 vCPUs (AMD EPYC).", "Our DFT code, PBEsol+U relaxation (10 atoms, 7×7×7 k-mesh, spin-polarised, 2 steps): 7 s on 16 vCPUs (AMD EPYC).", "Our DFT code, PBEsol+U single point with band energies, 2 runs (10 atoms, 7×7×7 k-mesh, spin-polarised): 11 s (bands at 19 k-points) and 14 s (bands at 61 k-points) on 4 vCPUs (AMD EPYC).", "Our DFT code, PBEsol+U DFPT Γ-point phonons, permittivity and Born charges with their ground state (10 atoms, 4×4×4 k-mesh, spin-polarised): 35 s on 16 vCPUs (AMD EPYC).", "Together these used 16 vCPU-minutes."]}}